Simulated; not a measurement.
{"formula": "NaCeSeS", "space_group": "R3m", "property": "electric field gradients and quadrupole couplings", "method": {"name": "r²SCAN+rVV10", "program": "dft", "known_error": "In our tests on 74 crystals, none a known magnet or with a U, 83 quadrupole couplings lay typically 10% from the measured ones, but small ones can be far off, and in four salts with nearly degenerate d orbitals Fe's Mössbauer splittings were mostly 1.6 to 3 times too large."}, "notes": ["The gradients are for atoms at rest. Vzz is the tensor's principal value of largest size. A coupling is the size of eQVzz/h, for the isotope's tabulated quadrupole moment Q (Stone, IAEA, INDC(NDS)-0833, 2021).", "Spin–orbit coupling is left out, which can move the gradients at and beside Ce. In our tests it moved some heavy elements' by next to nothing, and Bi's in Bi₂Se₃ by over half.", "The gradients are those of the magnetic state, whose order, uneven filling of the orbitals or slight distortion can give a site a gradient or an asymmetry that the structure's symmetry forbids. Where it makes a site's atoms differ, the largest is given. An NQR line leaves out the hyperfine field of that order, which would split it.", "The remaining notes are on the crystal's structure and ground state.", "r²SCAN leaves the 4f electron of trivalent Ce at the Fermi level, which can make an insulator a metal. A partly filled 4f shell has several states in r²SCAN, and a calculation can end in one that is up to 0.1 eV per atom above the lowest.", "r²SCAN+rVV10 can choose the wrong magnetic order, or give one to a crystal that really has none."], "caution": "The crystal's structure or ground state is in some doubt; see the notes after the results.", "values": {"sites": {"Na": {"Vzz_1e21_V_per_m2": 0.014, "asymmetry": 0.0, "Vzz_axis": "along c", "isotope": "23Na", "quadrupole_coupling_size_MHz": 0.036, "highest_NQR_line_MHz": 0.018}, "Ce": {"Vzz_1e21_V_per_m2": null}, "Se": {"Vzz_1e21_V_per_m2": 0.74, "asymmetry": 0.0}, "S": {"Vzz_1e21_V_per_m2": -0.21, "asymmetry": 0.0, "isotope": "33S", "quadrupole_coupling_size_MHz": 0.351, "highest_NQR_line_MHz": 0.175}}}, "structure": {"cell": {"a": 4.226, "c": 20.095}, "sites": [["Na", "3a", 0, 0, 0], ["Ce", "3a", 0, 0, 0.4944], ["Se", "3a", 0, 0, 0.2455], ["S", "3a", 0, 0, 0.7531]], "relaxed_in": "r²SCAN+rVV10", "starting_structure": "a calculated one from the Alexandria database"}, "ground_state": {"method": "r²SCAN+rVV10", "program": "dft", "energy_above_hull_meV_per_atom": 4, "magnetic_order": "ferromagnetic", "kind_of_order_is_decided_in_this_method": false}, "notes_on_the_results": {"notes": ["In 10²¹ V/m², Vzz comes out as +3.66 (asymmetry 0.00) at Ce. That isn't given as a value, since the f shell may be partly filled, and this calculation can't be relied on for which of its orbitals are filled.", "The remaining notes are on the crystal's structure and ground state.", "The magnetic order is undecided, since the lowest states are too close to rank with confidence.", "The gap depends on the order: in r²SCAN+rVV10 and on the same k-points, another state, with opposed spins and no net moment, has a gap that is 0.11 eV wider.", "Beside the open 4f shell of trivalent Ce, the gap in r²SCAN+rVV10 usually opens at the 4f levels, and one of this size was typically a third of HSE06's in our tests."]}, "run_times": {"this_property": ["r²SCAN+rVV10 single point with electric field gradients (4 atoms, 512 k-points, spin-polarised): 1.9 min on 4 vCPUs (Intel Xeon)."]}}